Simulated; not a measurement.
{"formula": "CsNaPaS3", "space_group": "P2_1/m", "property": "orbital make-up of the electronic states", "method": {"name": "r²SCAN+rVV10, with Löwdin's projections of the states", "program": "our DFT code", "known_error": "In our tests on 61 crystals, our DFT code and VASP agreed within 0.05 eV on a centre and 1 point on a share nine times in ten, but another choice of orbitals often changes a share by 10 to 60% of itself, and typically moves a centre by 0.1 eV, or by 0.3 for an early metal's d and 0.7 for a metal's p."}, "notes": ["Our DFT code projects the states on free atoms' orbitals, made orthogonal by Löwdin's method, and our own script averages over energy, so counts and shares are approximate.", "A shell's centre is the mean energy of the middle 80% of its filled states, over all its element's atoms, and its marks are the means around their 10% and 90% points. Its count includes its share of the bonds, so a formally empty shell has one too.", "Energies are from the valence-band top, and states are counted down to −12 eV, or −17 for Cs 5p, Pa 6d and S 3p. A shell may have gaps between its marks, so its centre is a mean and needn't be a level. Weight in a distant band can pull a mark far out, and the centre too.", "In reality the 5f states of Pa are much changed by spin–orbit coupling and by correlation, which are left out, so their figures are only a rough guide.", "The shares of the highest filled and the lowest empty state are means over any states that are degenerate with them. Those within 0.3 eV can differ, since a flatter band nearby can outweigh that state.", "The rest of the states lies in shells that aren't named, such as most elements' outer s, or in no orbital, as between the atoms. Most metals' empty p shells aren't projected on, so their neighbours' counts and shares take in part of that weight.", "The empty d shell of Cs isn't projected on, so the other atoms' shares take in part of that weight.", "The d shell of Pa is wide enough to take in part of the neighbours' states, so its weight in the filled states can be too high.", "These states are calculated without spin–orbit coupling, which would split Cs 5p.", "The remaining notes are on the crystal's structure and ground state.", "Few compounds of Pa have been made, so a missing competing phase is likelier than usual.", "A partly filled 5f shell has several states in r²SCAN, and a calculation can end in one that is up to 0.1 eV per atom above the lowest, with another gap and another ranking of the magnetic orders.", "r²SCAN puts the filled 5f levels of protactinium too high and the empty ones too low, so the real gap may be much wider than r²SCAN's.", "With spin–orbit coupling a gap in r²SCAN+rVV10 is usually too narrow, so it needn't be nearer the real one than the gap without.", "r²SCAN+rVV10 can choose the wrong magnetic order, or give one to a crystal that really has none."], "caution": "The crystal's structure or ground state is in some doubt; see the notes after the results.", "structure": {"cell": {"a": 8.482, "b": 4.201, "c": 10.803, "beta": 104.59}, "sites": [["Cs", "2e", 0.1139, 0.25, 0.168], ["Na", "2e", 0.8283, 0.25, 0.4593], ["Pa", "2e", 0.3852, 0.25, 0.8274], ["S", "2e", 0.0864, 0.25, 0.6774], ["S", "2e", 0.5192, 0.25, 0.2961], ["S", "2e", 0.6857, 0.25, 0.0174]], "relaxed_in": "r²SCAN+rVV10", "starting_structure": "a calculated one from the Alexandria database"}, "values": {"filled_shells": {"Cs 5p": {"electrons_per_atom": 6.0, "centre_eV": -9.72, "lower_mark_eV": -10.1, "upper_mark_eV": -9.5}, "Pa 6d": {"electrons_per_atom": 2.4, "centre_eV": null, "lower_mark_eV": null, "upper_mark_eV": -3.0}, "Pa 5f": {"electrons_per_atom": 1.8, "centre_eV": -1.29, "lower_mark_eV": -3.3, "upper_mark_eV": 0.0}, "S 3p": {"electrons_per_atom": 4.8, "centre_eV": -3.28, "lower_mark_eV": -4.5, "upper_mark_eV": -2.4}}, "shares_within_0.3_eV_of_the_valence_band_top_percent": {"Pa 5f": 97, "Pa 6d": 1, "S 3p": 1, "the rest": 1}, "shares_within_0.3_eV_of_the_conduction_band_bottom_percent": {"Pa 5f": 76, "Pa 6d": 15, "S 3p": 3, "the rest": 6}, "shares_of_the_highest_filled_state_percent": {"Pa 5f": 99}, "shares_of_the_lowest_empty_state_percent": {"Pa 5f": 70, "Pa 6d": 18, "S 3p": 4, "the rest": 8}, "other_spins_edge_below_the_valence_band_top_eV": 2.21, "other_spins_edge_above_the_conduction_band_bottom_eV": 0.35, "top_and_bottom_have_opposite_spins": false}, "ground_state": {"method": "r²SCAN+rVV10", "program": "our DFT code", "energy_above_hull_meV_per_atom": 70, "magnetic_order": "ferromagnetic", "kind_of_order_is_decided_in_this_method": false}, "notes_on_the_results": {"notes": ["Part of Pa 6d lies far down, among the s bands, which pull its lower mark down to −13.2 eV, and can pull its centre too, which comes out at −5.34 eV, so neither is given as a value.", "The highest energy at which Cs 5p holds most of the states is −9.39 eV, and the next band begins 4.35 eV above that.", "The remaining notes are on the crystal's structure and ground state.", "The ground state's moments on protactinium are the spins alone, without the orbital moments that spin–orbit coupling brings. The real moments on protactinium, and their order, may be quite different, or they may vanish.", "The magnetic order is undecided, since the lowest states are too close to rank with confidence."]}, "run_times": {"this_property": ["Our DFT code, r²SCAN+rVV10 single point with density of states (12 atoms, 84 k-points, 546-point k-mesh for the density of states, spin-polarised): 55 s on 16 vCPUs (AMD EPYC)."]}}